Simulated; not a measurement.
{"formula": "Zr3TaCo8", "space_group": "R3m", "property": "plasma frequency and Fermi velocity", "method": {"name": "r²SCAN", "program": "The DFT code and BoltzTraP2 26.3.1", "known_error": "In our tests on 28 metals, its plasma frequencies missed the measured ones by 13% in the median and were mostly too high, most of all in the magnets Fe and FeSn, at 1.7 and 2.6 times the measured."}, "notes": ["BoltzTraP2 interpolated the bands from 144 irreducible k-points. The sums over the Fermi surface are at 300 K, without spin–orbit coupling. The plasma frequency is Drude's, unscreened. All electrons are taken to have one mean free path λ, which isn't calculated. Correlations that make electrons heavier are left out.", "These are the figures of the magnetic order that is given, and can change much with that order.", "The remaining notes are on the crystal's structure and ground state.", "r²SCAN puts the magnetic metals Cr, Fe and Co too low in energy beside many of their compounds, so one that has been made can seem unstable, most of all where that element is among its competing phases.", "r²SCAN can give a metal moments that are too large, or that the real one lacks, and can choose the wrong order."], "structure": {"cell": {"a": 4.877, "c": 23.876}, "sites": [["Zr", "3a", 0, 0, 0], ["Zr", "3a", 0, 0, 0.1266], ["Zr", "3a", 0, 0, 0.5047], ["Ta", "3a", 0, 0, 0.6292], ["Co", "3a", 0, 0, 0.3142], ["Co", "3a", 0, 0, 0.8145], ["Co", "9b", 0.1662, 0.8338, 0.8987], ["Co", "9b", 0.1673, 0.8327, 0.397]], "relaxed_in": "r²SCAN", "starting_structure": "a calculated one, made by putting other elements into a structure from the Materials Project or the Crystallography Open Database and relaxing it with the learned potential PET-OMat"}, "values": {"plasma_frequency_eV": 2.54, "rms_fermi_velocity_1e5_m_per_s": 2.15, "resistivity_times_mean_free_path_1e-16_ohm_m2": 17.8, "lowest_plasma_frequency_eV": 2.24, "highest_plasma_frequency_eV": 2.68, "resistivity_times_mean_free_path_along_best_axis_1e-16_ohm_m2": 16.1, "resistivity_times_mean_free_path_along_worst_axis_1e-16_ohm_m2": 22.5, "spin_polarisation_of_current_percent": 34}, "ground_state": {"method": "r²SCAN", "program": "dft", "energy_above_hull_meV_per_atom": 66, "magnetic_order": "ferromagnetic"}, "notes_on_the_results": {"notes": ["The plasma frequency is 2.68 eV in the ab plane and 2.24 along c, with a root mean square of 2.54.", "The resistivity times λ is 16.1 × 10⁻¹⁶ Ω m² in the ab plane and 22.5 along c, with a harmonic mean of 17.8.", "The mean plasma frequency is 2.08 eV for the majority spin and 1.46 eV for the minority spin, which add in squares. In these sums the two spins have 0.51 and 0.22 states per eV and atom, with root-mean-square velocities of 2.10 and 2.28 × 10⁵ m/s. With one relaxation time, the current's spin polarisation is 34%, in favour of the majority spin."]}, "run_times": {"this_property": ["r²SCAN single point with band energies, 3 runs (12 atoms, 784 k-points, spin-polarised): from 38 s (bands at 58 k-points) to 1.8 min (bands at 320 k-points) on 16 vCPUs (AMD EPYC), summing to 3.6 min.", "BoltzTraP2, band interpolation and Boltzmann transport, 2 runs (12 atoms): 7 s (22 bands, 58 irreducible k-points) and 7 s (23 bands, 144 irreducible k-points) on 4 vCPUs (AMD EPYC).", "Together these used 58 vCPU-minutes."]}}